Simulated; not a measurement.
{"title": "Selective deposition: the packing of a layer of CF₃C₂H₄SH [3,3,3-trifluoropropanethiol] on bare Mo(110)", "series": [{"series": "Selective deposition: a layer of CF₃C₂H₄SH [3,3,3-trifluoropropanethiol] on each surface", "what_changes": "the surface"}, {"series": "Selective deposition: a layer of each inhibitor on bare Mo(110)", "what_changes": "the inhibitor"}], "layer": "a layer of C₃H₄SF₃ from CF₃C₂H₄SH, held by S–Mo bonds", "equation": "CF₃C₂H₄SH → C₃H₄SF₃* + ½ H₂", "notation": "A star marks what is bound to the surface.", "method": {"slab": "The slab was cut from the bulk crystal, with 4 atomic layers. The lowest 2 are held at the bulk's places. Its pattern was then repeated in a wider cell. For this record DFT relaxed all but the 44 held atoms of the slab's 88 (Mo₈₈), in a periodic cell of 12.96 by 13.34 Å at 117° (1.54 nm²) that is 25 Å high.", "dft": "Plane-wave PAW DFT, with a cutoff of 570 eV (around which the plane waves fade out), a 2×2 mesh of k-points shifted from Γ by 0.5 and 0.5 of a step, Gaussian smearing of 0.2 eV and a dipole correction. Each gas is one molecule in a box, at the same cutoff. Structures were converged on r²SCAN+rVV10's own forces, nearly always to 0.04 eV/Å, and to 0.1 unless a doubt says otherwise, by our optimiser, in which a learned potential only chooses the next point. Each energy is then a single point with a search for lower electronic states, magnetic ones included. The values in optB88-vdW, rev-vdW-DF2 and RPBE are such single points on r²SCAN+rVV10's structures, and not those methods' own minima or saddles. RPBE has no dispersion term, so can put a state that dispersion binds, as it does a large adsorbed molecule, far too high.", "form": "Its form is the product of a first reaction on the clean face: scission of its S–H bond. Our rule on r²SCAN+rVV10's rates picked it as the likeliest to last, of the forms that were calculated. The hydrogen that it leaves on the face is taken to go as H₂, with no barrier calculated. The fragment may well go on to lose more, which this layer leaves out.", "search": "Molecules were added one at a time, from 981 starts in all, which the potential PET-MAD (PET-MAD-S 1.6, learned from r²SCAN without spin), with D3(BJ) added, relaxed and ranked. The molecules could change their sites, and evenly spaced starts were tried too. The best were also annealed from 450 K with a second learned potential. At each listed coverage DFT took a few steps from the best few of each search, and relaxed the lowest. A lower packing may exist.", "lower_forms": "In r²SCAN+rVV10, the search for a precursor's reactions on this layer found the layer with a hole 0.34 eV lower. DFT relaxed each such form, in which molecules or protons have moved. The energies below are the lowest forms', but the structures, their other properties and the run times are the first search's. RPBE wasn't run on all those forms, so some energies lack it."}, "known_errors": ["This method's transition states missed our check against measurements: r²SCAN+rVV10 put 18 of 19, mostly of small molecules on silicon and metals, lower against the gas than experiments do, and was off by 0.38 eV on average (76% of their mean size, or 3.7 decades in a rate at 250 °C), and rev-vdW-DF2 by 0.30 eV (59%). A second check judged r²SCAN+rVV10's mean errors by pass marks that we fixed beforehand. Its measurements are mostly of small molecules, and its desorptions mostly of weakly bound ones, near 200 K. The 55 free-energy barriers to desorption from metals were 22% off, mostly too high, which passes, but is no better than guessing one value for all (rev-vdW-DF2 was 30% off, mostly too low, and misses). Without Au and Ag r²SCAN+rVV10's error is 32%, which would miss. The 31 on bare oxides and graphite were 18% off, which passes (rev-vdW-DF2 was 29% off, and misses). The 20 prefactors of desorption were 1.5 decades off, mostly too high, which only just passes, but is no better than guessing one value for all. The 16 free-energy barriers to a first reaction on metals were 26% off, mostly too low, which misses (rev-vdW-DF2 was 26% off, mostly too low, and misses). The 14 free-energy barriers to a layer's decomposition on metals were 51% off, mostly too high, which misses, and is no better than guessing one value for all (rev-vdW-DF2 was 50% off, and misses). The worst was four times too high, in a perfect layer that left its fragments no free site, and 3 more layers gave no value. The 10 chances that a precursor reacts at a collision were 4.2 decades off, too high in 8, which misses, and is no better than guessing one value for all (rev-vdW-DF2 was 4.0 decades off, too high in 8, and misses). About half of those references are our estimates from the dose that saturates a face, whereas the calculation is for its best site. The 12 chances that H₂ or CH₄ reacts at a collision with a metal were 1.6 decades off, too high in 12, which passes (rev-vdW-DF2 was 1.0 decades off, too high in 10, and passes). The 43 full layers' densities were 27% off, which misses. On metals the outcome was right for 42 of 43 molecules that react on heating, and 18 of 27 that leave whole, which misses. Another 5 of its slowest cases hadn't ended. No rate was checked for a precursor of Mo, Ru or Hf, on a native oxide, or for any precursor on a layer.", "Of 30 random early layers that were searched again, twice as hard and from another seed, 28 (nine on conductors) were compared in r²SCAN+rVV10, as the other two had since been given another form. The full layer's count changed in 10 (36%), by one molecule in seven and by two in three, so its density is rough. At the same coverage the mean energy of adding moved by 0.05 eV on average (4% of its mean size), either way. The first molecule's moved by over 0.1 eV in five, and by 0.69 eV (32%) at most.", "Every molecule takes one form, that of the first on the clean face, and counts only if it lies about as close to the face as that. Later reactions, such as further bonds to the face or cross-links, are left out, as are the barriers to adding each molecule. The cell holds a whole number of molecules, so the density comes in steps of 0.65 per nm². A real layer has disorder and gaps that so small a cell can't show.", "Energies are electronic ones, extrapolated to no smearing, with no zero-point, thermal or entropy terms and no spin–orbit coupling. They hold for this slab and coverage, and the slab's size wasn't varied for this case.", "These are calculated steps on ideal slabs, and no forecast of whether or where a film grows, even where the methods agree. A rule that we built on such steps called 22 of 50 published cases of selective deposition rightly (44%), where always saying “no selectivity” gets 25."], "doubts": ["Some of these results are doubtful; see the notes after them."], "coverages": {"about": "An energy of adding is the equation's, for each molecule that was added since the row before, and is negative where that is favourable. Heights are those of each molecule's top atom above the clean face's four highest heavy atoms. The hidden share and the widest opening (a circle's diameter) are of the molecules' van der Waals spheres, seen from straight above. The spacing is the mean distance to the nearest molecule's foot. Charges are Bader's, for each molecule's largest fragment. All but the energies are r²SCAN+rVV10's.", "in_order": [{"molecules": 0, "per_nm2": 0.0, "dipole_e_Å": 0.1, "work_function_eV": 4.76}, {"molecules": 1, "per_nm2": 0.7, "energy_of_adding_eV": {"r²SCAN+rVV10": -2.84, "rev-vdW-DF2": -2.61, "optB88-vdW": -2.61, "RPBE": -1.62}, "bonds_to_the_face": {"S–Mo": {"for_each_molecule": 3.0, "mean_Å": 2.44}}, "heights_Å": [5.1], "spacing_Å": 13.0, "hidden_share": 0.18, "widest_opening_Å": 9.1, "charge_e": -0.67, "dipole_e_Å": 0.49, "work_function_eV": 4.3}, {"molecules": 2, "per_nm2": 1.3, "bonds_to_the_face": {"S–Mo": {"for_each_molecule": 3.0, "mean_Å": 2.43}}, "heights_Å": [5.1, 5.9], "spacing_Å": 6.3, "hidden_share": 0.34, "widest_opening_Å": 8.2, "charge_e": -0.66, "dipole_e_Å": 0.49, "work_function_eV": 4.29}, {"molecules": 3, "per_nm2": 2.0, "bonds_to_the_face": {"S–Mo": {"for_each_molecule": 3.0, "mean_Å": 2.44}}, "heights_Å": [5.9, 6.0, 6.1], "spacing_Å": 5.4, "hidden_share": 0.5, "widest_opening_Å": 7.1, "charge_e": -0.64, "dipole_e_Å": 0.13, "work_function_eV": 4.7}, {"molecules": 4, "per_nm2": 2.6, "bonds_to_the_face": {"S–Mo": {"for_each_molecule": 3.0, "mean_Å": 2.45}}, "heights_Å": [5.7, 5.8, 6.0, 6.1], "spacing_Å": 5.0, "hidden_share": 0.68, "widest_opening_Å": 3.6, "charge_e": -0.66, "dipole_e_Å": 0.25, "work_function_eV": 4.55}, {"molecules": 5, "per_nm2": 3.3, "bonds_to_the_face": {"S–Mo": {"for_each_molecule": 3.0, "mean_Å": 2.45}}, "heights_Å": [5.9, 6.0, 6.1, 6.1, 6.3], "spacing_Å": 4.7, "hidden_share": 0.76, "widest_opening_Å": 3.8, "charge_e": -0.65, "dipole_e_Å": 0.11, "work_function_eV": 4.72}, {"molecules": 6, "per_nm2": 3.9, "bonds_to_the_face": {"S–Mo": {"for_each_molecule": 3.2, "mean_Å": 2.48}}, "heights_Å": [6.0, 6.0, 6.1, 6.1, 6.2, 6.3], "spacing_Å": 4.4, "hidden_share": 0.88, "widest_opening_Å": 3.2, "charge_e": -0.66, "dipole_e_Å": 0.13, "work_function_eV": 4.69}, {"molecules": 7, "per_nm2": 4.6, "bonds_to_the_face": {"S–Mo": {"for_each_molecule": 3.1, "mean_Å": 2.47}}, "heights_Å": [5.8, 6.1, 6.1, 6.2, 6.2, 6.2, 6.3], "spacing_Å": 4.2, "hidden_share": 0.98, "widest_opening_Å": 0.8, "charge_e": -0.66, "dipole_e_Å": 0.09, "work_function_eV": 4.74}, {"molecules": 8, "per_nm2": 5.2, "bonds_to_the_face": {"S–Mo": {"for_each_molecule": 3.0, "mean_Å": 2.46}}, "heights_Å": [5.9, 6.1, 6.3, 6.3, 6.8, 6.8, 7.0, 7.0], "spacing_Å": 3.8, "hidden_share": 0.99, "widest_opening_Å": 0.8, "charge_e": -0.64, "dipole_e_Å": -0.09, "work_function_eV": 4.94}, {"molecules": 9, "per_nm2": 5.9, "is": "the full layer", "bonds_to_the_face": {"S–Mo": {"for_each_molecule": 3.0, "mean_Å": 2.48}}, "heights_Å": [6.3, 6.4, 6.9, 7.0, 7.0, 7.0, 7.0, 7.1, 7.1], "spacing_Å": 3.7, "hidden_share": 1.0, "widest_opening_Å": 0.1, "charge_e": -0.63, "dipole_e_Å": -0.13, "work_function_eV": 4.99}, {"molecules": 10, "per_nm2": 6.5, "is": "one more than the full layer", "bonds_to_the_face": {"S–Mo": {"for_each_molecule": 2.9, "mean_Å": 2.51}}, "heights_Å": [6.4, 6.7, 6.8, 6.8, 6.9, 7.0, 7.0, 7.1, 7.1, 7.2], "spacing_Å": 3.4, "hidden_share": 1.0, "widest_opening_Å": 0.1, "charge_e": -0.59, "dipole_e_Å": -0.33, "work_function_eV": 5.22}]}, "full_layer": {"criterion": "By our own criterion the layer is full once further molecules would each gain over 1.8 eV less than the first, on average. That is, roughly and within bounds of our own, how much more weakly a molecule could bind and still be taken up and stay at 200 °C.", "molecules": 9, "per_nm2": 5.9, "count_by_each_method_among_the_listed_coverages": {"r²SCAN+rVV10": 9, "rev-vdW-DF2": 9, "optB88-vdW": 9, "RPBE": 7}}, "values": [{"quantity": "the energy of adding the first molecule", "eV": {"r²SCAN+rVV10": -2.84, "rev-vdW-DF2": -2.61, "optB88-vdW": -2.61, "RPBE": -1.62}, "agreement": "The slab's 3 methods with dispersion agree on the sign, and span 0.23 eV, or 8% of r²SCAN+rVV10's value. RPBE, without dispersion, has the same sign as r²SCAN+rVV10."}, {"quantity": "the mean energy of adding a molecule, up to the full layer", "eV": {"r²SCAN+rVV10": -2.59, "rev-vdW-DF2": -2.33, "optB88-vdW": -2.43, "RPBE": -0.99}, "agreement": "The slab's 3 methods with dispersion agree on the sign, and span 0.26 eV, or 10% of r²SCAN+rVV10's value. RPBE, without dispersion, has the same sign as r²SCAN+rVV10."}], "notes": ["On a 3×3 mesh of k-points, r²SCAN+rVV10 moves the first molecule's energy by +0.01 eV (0%).", "On a 3×3 mesh of k-points, r²SCAN+rVV10 moves the full layer's mean energy by +0.00 eV (0%).", "optB88-vdW's values are less sure, since the program warned of the cell with 8 molecules, the cell with 9 molecules, the cell with 10 molecules and the layer with a hole (density in vacuum).", "rev-vdW-DF2's values are less sure, since the program warned of the cell with 8 molecules, the cell with 9 molecules, the cell with 10 molecules and the layer with a hole (density in vacuum).", "RPBE's values are less sure, since the program warned of the cell with 8 molecules, the cell with 9 molecules, the cell with 10 molecules and the layer with a hole (density in vacuum)."], "structure": {"about": "The full layer as r²SCAN+rVV10 relaxed it, in Å, without the hydrogens on carbon. The vacuum lies along +z.", "cell_in_the_plane": [[12.96, 0.0], [-6.1, 11.86]], "molecules": ["F -1.96 7.72 19.46; C -2.52 8.52 18.56; F -3.84 8.55 18.79; F -2.07 9.78 18.79; C -2.23 8.08 17.13; C -2.85 9.06 16.15; S -2.67 8.63 14.35", "F 0.19 5.97 18.70; C -0.41 4.76 18.56; F -0.08 4.02 19.62; F -1.74 4.98 18.62; C -0.05 4.10 17.25; C -0.29 5.04 16.09; S -0.50 4.17 14.44", "F 4.43 3.88 19.60; C 3.97 4.59 18.58; F 2.65 4.79 18.77; F 4.54 5.82 18.64; C 4.24 3.94 17.24; C 3.65 4.79 16.14; S 4.10 4.30 14.42", "F 1.93 0.20 19.69; C 1.55 0.95 18.65; F 0.24 1.22 18.78; F 2.19 2.14 18.74; C 1.83 0.25 17.34; C 1.44 1.05 16.11; S 1.48 -0.14 14.68", "F 8.79 3.63 18.96; C 8.20 4.68 18.39; F 6.91 4.66 18.78; F 8.75 5.79 18.89; C 8.32 4.64 16.88; C 7.62 5.82 16.26; S 7.56 5.72 14.41", "F 2.26 8.12 19.68; C 1.87 8.71 18.56; F 0.53 8.87 18.63; F 2.40 9.97 18.56; C 2.27 7.94 17.33; C 1.84 8.60 16.04; S 2.32 7.50 14.59", "F -0.21 -4.23 18.70; C -0.81 -3.12 18.26; F -2.00 -3.04 18.88; F -0.09 -2.07 18.66; C -0.96 -3.15 16.75; C -1.62 -1.91 16.21; S -1.74 -2.02 14.38", "F 6.32 -0.09 19.62; C 5.87 0.56 18.55; F 4.57 0.86 18.76; F 6.53 1.75 18.49; C 6.05 -0.24 17.28; C 5.61 0.53 16.06; S 6.08 -0.28 14.45", "F 9.15 0.77 19.56; C 10.05 0.91 18.58; F 10.78 2.02 18.84; F 10.90 -0.14 18.65; C 9.39 0.98 17.22; C 10.31 1.47 16.12; S 9.55 1.10 14.47"], "atoms_of_the_face_that_they_are_bonded_to": "Mo 6.18 6.51 12.59; Mo 4.18 11.35 12.78; Mo 3.76 8.57 12.78; Mo 3.50 5.88 12.65; Mo 8.01 1.65 12.62; Mo 1.47 10.75 12.58; Mo 1.14 8.05 12.58; Mo 0.78 5.39 12.65; Mo 5.72 3.73 12.65; Mo 5.35 1.06 12.60; Mo -1.20 10.19 12.76; Mo -1.48 7.51 12.54; Mo -1.91 4.82 12.60; Mo 3.01 3.15 12.62; Mo 2.68 0.58 12.65; Mo -3.84 9.69 12.54; Mo 8.82 7.06 12.78; Mo 8.41 4.33 12.62; Mo 0.37 2.69 12.63; Mo 0.06 0.02 12.68; Mo 6.48 9.14 12.56; Mo 10.69 2.18 12.63"}, "notes_on_the_results": {"doubts": ["The program warned of the cell with 8 molecules (density in vacuum).", "The program warned of the cell with 9 molecules (density in vacuum).", "The program warned of the cell with 10 molecules (density in vacuum).", "The program warned of the layer with a hole (density in vacuum)."]}, "run_times": ["search for a layer's packing with the learned potential PET-MAD and D3(BJ), 10 runs (99 to 198 atoms): 235 to 838 s each on 32 vCPUs (Intel Xeon).", "r²SCAN+rVV10 relaxation, with the learned potential PET-MAD choosing the steps, 4 runs (88 to 176 atoms): 155 to 934 s each on 16 vCPUs (AMD EPYC, Intel Xeon).", "r²SCAN+rVV10 single point, with a search for lower electronic states, 14 runs (88 to 198 atoms): 1,194 to 4,022 s each on 16 vCPUs (AMD EPYC, Intel Xeon).", "anneals by molecular dynamics, and relaxations with a learned potential, and not DFT, 10 runs (99 to 198 atoms): 131 to 170 s each on one shared H100.", "r²SCAN+rVV10 start of a relaxation, with the learned potential PET-MAD choosing the steps, 50 runs (99 to 198 atoms): 192 to 1,828 s each on 16 vCPUs (AMD EPYC, Intel Xeon).", "r²SCAN+rVV10 relaxation of a molecule in the DFT code, with the learned potential PET-MAD choosing the steps, 2 runs (2 to 12 atoms): 24 to 67 s each on 8 vCPUs (AMD EPYC, Intel Xeon).", "r²SCAN+rVV10 single point of a molecule in the DFT code, with a search for lower electronic states, 2 runs (2 to 12 atoms): 29 to 92 s each on 8 vCPUs (AMD EPYC, Intel Xeon).", "search for a layer's weakest molecule with the learned potential PET-MAD and D3(BJ) (187 atoms): 59 s on 16 vCPUs (Intel Xeon).", "rev-vdW-DF2 single point, with a search for lower electronic states, 12 runs (88 to 198 atoms): 587 to 2,284 s each on 16 vCPUs (AMD EPYC, Intel Xeon).", "optB88-vdW single point, with a search for lower electronic states, 12 runs (88 to 198 atoms): 410 to 2,696 s each on 16 vCPUs (AMD EPYC, Intel Xeon).", "RPBE single point, with a search for lower electronic states, 12 runs (88 to 198 atoms): 440 to 2,462 s each on 16 vCPUs (AMD EPYC, Intel Xeon).", "rev-vdW-DF2 single point of a molecule in the DFT code, with a search for lower electronic states, 2 runs (2 to 12 atoms): 18 to 84 s each on 8 vCPUs (AMD EPYC, Intel Xeon).", "optB88-vdW single point of a molecule in the DFT code, with a search for lower electronic states, 2 runs (2 to 12 atoms): 18 to 73 s each on 8 vCPUs (AMD EPYC, Intel Xeon).", "RPBE single point of a molecule in the DFT code, with a search for lower electronic states, 2 runs (2 to 12 atoms): 11 to 12 s each on 8 vCPUs (AMD EPYC).", "r²SCAN+rVV10 single point, with a search for lower electronic states, 2 runs (99 to 187 atoms): 1,090 to 1,552 s each on 32 vCPUs (Intel Xeon)."]}